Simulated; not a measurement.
{"formula": "CdZnO2", "space_group": "R3m", "property": "refractive index and optical absorption", "method": {"name": "r²SCAN by independent particles, moved to HSE06's gap, without excitons, local fields, phonons or spin–orbit coupling", "program": "dft", "known_error": "In our tests on 54 crystals with direct gaps over 1.2 eV, it missed the refractive index measured below the gap by 3% on average, while Abbe numbers were about a quarter too high, and absorption near the edge was often only half the measured."}, "notes": ["The onsets share the error of HSE06's gap. In our tests on 31 oxides and halides of Zn, Cd, Ga, In, Ge, Sn or Sb, HSE06's gap was nearly always narrower than the measured one, by 0.55 eV on average.", "The remaining notes are on the crystal's structure and ground state.", "The gap of an oxide of Zn, Cd, In or tetravalent Sn in r²SCAN is often half the real one."], "caution": "Some of these results are doubtful; see the notes after them.", "structure": {"cell": {"a": 3.363, "c": 17.013}, "sites": [["Cd", "3a", 0, 0, 0], ["Zn", "3a", 0, 0, 0.4973], ["O", "3a", 0, 0, 0.1288], ["O", "3a", 0, 0, 0.611]], "relaxed_in": "r²SCAN", "starting_structure": "a calculated one from the Alexandria database"}, "values": {"refractive_index_at_long_wavelengths": 2.21, "electronic_permittivity": 4.87, "refractive_index_at_589_nm": 2.23, "refractive_index_at_589_nm_by_polarisation": {"across c": 2.17, "along c": 2.33}, "birefringence_at_long_wavelengths": 0.053, "birefringence_at_589_nm": 0.162, "abbe_number": null, "onset_of_direct_absorption_at_1_per_μm_eV": 1.41, "onset_above_band_gap_eV": 0.0, "onset_of_direct_absorption_at_10_per_μm_eV": 1.92, "direct_absorption_at_589_nm_per_μm": 11, "efficiency_of_an_ideal_solar_cell_0.5_μm_thick_by_direct_absorption_percent": 32.8}, "ground_state": {"method": "r²SCAN", "program": "dft", "energy_above_hull_meV_per_atom": 100, "magnetic_order": "none"}, "notes_on_the_results": {"notes": ["Every transition is moved up by 1.04 eV, which makes the least direct gap 1.41 eV, as in HSE06. That is also its band gap.", "The transition across r²SCAN's least direct gap, at Γ, is allowed: its Kane energy 2|p|²/m is 2.48 eV, as a mean over polarisations (3.7 across c and 0.00 along c). That is summed over the 2 transitions within about 0.03 eV of the lowest. Another strong transition lies only 0.12 eV higher, and isn't counted.", "Some polarisation reaches 1 per μm at 1.41 eV, and at 1.51 eV all of them do, a spread of 0.10 eV. By axis, it is first reached at 1.41 eV across c and 1.51 eV along c.", "Up to 8 eV, the mean ε₂, smoothed by 0.1 eV, has a peak of 2.4 at 2.0 eV.", "Light of 589 nm lies above the direct gap, so the index there is the real part of a complex one, which we haven't tested and which can change fast with the wavelength. The mean index doesn't rise from 656 nm to 486, where it is 2.33 and 2.09, so it has no Abbe number.", "Sunlight (AM1.5G) offers 32.4 mA/cm² above the band gap of 1.41 eV, of which a film 500 nm thick on a mirror, with no reflection at its front, absorbs 31.9. With only the radiative loss of a perfect absorber with that gap, a film's efficiency would be 32.8%. That is as uncertain as the absorption near the edge.", "The shift exceeds the gap that it corrects, so the strength of the absorption near the edge is uncertain.", "The remaining notes are on the crystal's structure and ground state.", "Another structure of this formula, one from Alexandria in space group Pna2_1, lies 59 meV per atom below the crystal."]}, "run_times": {"this_property": ["HSE06 single point (4 atoms, 256 k-points): 8 s on 16 vCPUs (AMD EPYC).", "r²SCAN single point with independent-particle optics, 2 runs (4 atoms, 578 k-points): 9 s (1 k-point for the optics, 6 empty bands) and 8.0 min (13 empty bands, k·p interpolation between the k-points) on 4 vCPUs (AMD EPYC).", "Together these used 35 vCPU-minutes."]}}